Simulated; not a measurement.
{"formula": "ZrSiAs2", "space_group": "Pm", "property": "plasma frequency and Fermi velocity", "method": {"name": "r²SCAN", "program": "The DFT code and BoltzTraP2 26.3.1", "known_error": "In our tests on 28 metals, its plasma frequencies missed the measured ones by 13% in the median and were mostly too high, most of all in the magnets Fe and FeSn, at 1.7 and 2.6 times the measured."}, "caution": "Some of these results are doubtful; see the notes after them.", "structure": {"cell": {"a": 3.861, "b": 3.753, "c": 5.508, "beta": 110.63}, "sites": [["Zr", "1a", 0, 0, 0], ["Si", "1b", 0.0732, 0.5, 0.3948], ["As", "1a", 0.6844, 0, 0.4189], ["As", "1b", 0.4201, 0.5, 0.84]], "relaxed_in": "r²SCAN", "starting_structure": "a calculated one from the Alexandria database"}, "values": {"plasma_frequency_eV": null, "rms_fermi_velocity_1e5_m_per_s": null, "resistivity_times_mean_free_path_1e-16_ohm_m2": null}, "ground_state": {"method": "r²SCAN", "program": "dft", "energy_above_hull_meV_per_atom": 14, "magnetic_order": "none"}, "notes_on_the_results": {"notes": ["The sums over the Fermi surface are at 300 K, without spin–orbit coupling. The plasma frequency is Drude's, unscreened. All electrons are taken to have one mean free path λ, which isn't calculated. Correlations that make electrons heavier are left out. The figures below failed a check, so they are only a guide, and aren't given as values.", "The plasma frequency is 0.83 eV along b, 0.63 at 17° from a and 0.33 at 17° from the normal to the ab plane, with a root mean square of 0.63. The root-mean-square velocity is 5.01 × 10⁵ m/s. On their own k-mesh, these sums have 0.011 states per eV and atom at the Fermi level.", "The resistivity times λ is 396 × 10⁻¹⁶ Ω m² along b, 643 at 16° from a and 1900 at 16° from the normal to the ab plane, with a harmonic mean of 653. A product of over 999 isn't given as a value, since it is only rough, and the k-mesh's noise can make it far too low.", "With under 0.02 states per eV and atom at the Fermi level the sums are unsure, since the k-meshes may miss or misjudge such small pockets of carriers.", "These figures aren't quite converged: between the two densest k-meshes that were used, the lowest, the middle and the highest plasma frequency differ by 0.00, 0.03 and 0.03 eV, and their root mean square by 3%.", "These figures fail our check of the slopes at some points, where the interpolated ones are about 10% too shallow.", "The remaining notes are on the crystal's structure and ground state.", "The ground state's bands, in r²SCAN, touch or overlap only slightly, and that functional can close a real gap."]}, "run_times": {"this_property": ["r²SCAN single point with band energies, 5 runs (4 atoms, 576 k-points): from 16 s to 18 s (both of those: bands at 320 k-points) on 4 vCPUs (AMD EPYC), summing to 88 s.", "r²SCAN single point with band energies, 8 runs (4 atoms, 576 k-points): from 11 s (bands at 755 k-points) to 30 s (bands at 3,789 k-points) on 16 vCPUs (AMD EPYC), summing to 3.0 min.", "BoltzTraP2, band interpolation and Boltzmann transport, 3 runs (4 atoms, 2 bands): from 4 s (280 irreducible k-points) to 18 s (1,998 irreducible k-points) on 4 vCPUs (AMD EPYC), summing to 27 s.", "BoltzTraP2, band interpolation and Boltzmann transport, 2 runs (4 atoms, 2 bands): 97 s (5,474 irreducible k-points) and 12 min (15,156 irreducible k-points) on 32 vCPUs (AMD EPYC).", "Together these used 8.4 vCPU-hours."]}}